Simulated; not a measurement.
{"formula": "SrCuZnF6", "space_group": "C2", "property": "relaxed structure and formation energy", "method": {"name": "r²SCAN", "program": "dft", "known_error": "On oxides and halides in our tests, it missed measured formation enthalpies by 0.07 eV per atom and volumes by 1% on average. Its competing phases and elements may have used any of our builds. Put on one zero, their energies agreed within 0.13 meV per atom in nine of ten, but about one magnetic run in fifty ended in another state."}, "notes": ["A learned potential took the relaxation's first steps, and DFT finished it. No distortion of lower symmetry was looked for, except any that an order of spins or orbitals brings, so the crystal may be unstable against one.", "The hull is built from a list of measured and predicted phases of these elements, in the same method. Most of those were relaxed by a learned potential and then loosely by DFT, which in a few left the potential's cell as it was.", "In our tests the cohesive energies of 22 transition metals missed by 0.4 eV per atom on average, and a compound carries its elements' errors in proportion.", "A label such as Sr1 counts that element's sites, in the structure's order.", "The formation energy is relative to fcc Sr (ferromagnetic in r²SCAN, unlike the real metal; the moments lower that metal by about 8 meV per Sr atom), fcc Cu, hcp Zn and F₂ molecules.", "Our list of phases has no other structure of this formula, so none was compared.", "r²SCAN can choose the wrong magnetic order, or give one to a crystal that really has none."], "caution": "Some of these results are doubtful; see the notes after them.", "values": {"formation_energy_eV_per_atom": -2.867, "energy_above_hull_meV_per_atom": 33, "cohesive_energy_eV_per_atom": 4.25, "band_gap_eV": 1.41, "gap_is_direct": false, "least_direct_gap_eV": 1.43, "density_g_per_cm3": 4.46, "volume_Å3_per_atom": 13.68, "magnetic_order": "ferromagnetic", "kind_of_order_is_decided_in_this_method": false, "net_moment_μB_per_formula_unit": 1.0, "dimensions_of_bonding": 3, "is_polar": true, "nearest_neighbours_Å": {"Cu–F": 1.87, "Zn–F": 1.96, "Sr–F": 2.43}, "neighbours": {"Sr1": "8 F (6 at 2.43 to 2.51 and 2 at 2.91 Å)", "Sr2": "8 F at 2.45 to 2.66 Å", "Cu": "6 F at 1.87 to 2.31 Å [CuF₆ octahedron, uneven bonds, angles 78 to 104°]", "Zn": "6 F at 1.96 to 2.14 Å [ZnF₆ octahedron, angles 78 to 103°]", "F1": "1 Zn at 2.00 Å, 1 Cu at 2.31 Å and 2 Sr at 2.45 and 2.66 Å", "F2, F3 and F6": "1 Zn at 1.96 to 2.04 Å, 1 Cu at 1.98 to 2.19 Å and 1 Sr at 2.43 to 2.51 Å", "F4": "1 Cu at 1.87 Å, 1 Zn at 2.11 Å (Cu–F–Zn 99°) and 1 Sr at 2.48 Å", "F5": "1 Cu at 1.90 Å, 1 Zn at 2.14 Å (Cu–F–Zn 101°) and 2 Sr at 2.52 and 2.91 Å"}, "shortest_distances_of_other_pairs_Å": {"Cu–Zn": 3.03, "Sr–Cu": 3.64, "Sr–Zn": 3.67}, "lowest_mixture_of_other_formulas": [{"formula": "SrCuF4", "space_group": "I4/mcm", "share_of_atoms": 0.667, "formation_energy_eV_per_atom": -3.055, "structure_is_from": "the Materials Project"}, {"formula": "ZnF2", "space_group": "P4_2/mnm", "share_of_atoms": 0.333, "formation_energy_eV_per_atom": -2.591, "structure_is_from": "the Materials Project"}], "energy_above_that_mixture_meV_per_atom": 33}, "structure": {"cell": {"a": 11.26, "b": 8.674, "c": 5.538, "beta": 114.4}, "sites": [["Sr", "2a", 0, 0, 0], ["Sr", "2b", 0, 0.3994, 0.5], ["Cu", "4c", 0.2395, 0.6207, 0.1924], ["Zn", "4c", 0.2361, 0.7789, 0.6859], ["F", "4c", 0.1216, 0.1708, 0.3731], ["F", "4c", 0.1407, 0.946, 0.7758], ["F", "4c", 0.1419, 0.6079, 0.7591], ["F", "4c", 0.1428, 0.4715, 0.2769], ["F", "4c", 0.1479, 0.2478, 0.9003], ["F", "4c", 0.1503, 0.7943, 0.2823]], "relaxed_in": "r²SCAN", "before_relaxation": {"source": "a calculated one from the Alexandria database", "space_group": "P312", "cell": {"a": 5.388, "c": 5.244}, "sites": [["Sr", "1a", 0, 0, 0], ["Cu", "1d", "1/3", "2/3", 0.5], ["Zn", "1f", "2/3", "1/3", 0.5], ["F", "6l", 0.0016, 0.365, 0.7157]]}}, "notes_on_the_results": {"notes": ["The crystal's relaxation began in space group P312 with 9 atoms in the primitive cell, and didn't keep that symmetry.", "Through its 8 F, each Sr shares edges with 2 Sr, 2 Cu and 2 Zn, and corners with 4 Cu and 4 Zn. Through its 6 F, Cu shares edges with 2 Sr and 3 Zn, and corners with 4 Sr. Through its 6 F, Zn shares edges with 2 Sr and 3 Cu, and corners with 4 Sr.", "The magnetic order is undecided, since the lowest states are too close to rank with confidence.", "The band gap is indirect, from the zone-boundary point k = (1, 0, 0) to Γ. Both edges of the gap belong to the minority spin. The least direct gap within one spin lies at Γ. Here k is in the reciprocal axes of the conventional cell.", "Without a U, the gap in r²SCAN of a compound with moments on an open d shell can be several times too narrow."]}, "run_times": {"relaxation_and_ground_state": ["The learned potential PET-MAD, first guess at the structure, which DFT may not use (9 atoms): 11 s on 4 vCPUs (AMD EPYC).", "r²SCAN single point, 6 runs (spin-polarised): from 15 s (9 atoms, 150 k-points, light settings) to 29 s (9 atoms, 81 k-points) on 4 vCPUs (AMD EPYC), summing to 2.0 min.", "r²SCAN single point (9 atoms, 10×10×10 k-mesh, spin-polarised): 38 s on 16 vCPUs (AMD EPYC).", "r²SCAN relaxation (9 atoms, 7×7×7 k-mesh, spin-polarised, 6 steps): 48 s on 16 vCPUs (AMD EPYC).", "r²SCAN single point, 3 runs (9 atoms, light settings): from 10 s (150 k-points) to 13 s (5×5×5 k-mesh, spin-polarised) on 4 vCPUs (AMD EPYC), summing to 36 s.", "r²SCAN single point, 12 runs (spin-polarised): from 12 s (18 atoms, 96 k-points, light settings) to 80 s (36 atoms, 96 k-points) on 16 vCPUs (AMD EPYC), summing to 6.2 min.", "r²SCAN relaxation, 5 runs (spin-polarised): from 24 s (9 atoms, 144 k-points, 10 steps) to 2.4 min (36 atoms, 40 k-points, 12 steps) on 16 vCPUs (AMD EPYC), summing to 5.2 min.", "r²SCAN single point with band energies, 2 runs (18 atoms, 175 k-points, spin-polarised): 30 s (bands at 11 k-points) and 44 s (bands at 79 k-points) on 16 vCPUs (AMD EPYC).", "Together these used 3.9 vCPU-hours."]}}